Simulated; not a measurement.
{"formula": "Na4TbY3Te8", "space_group": "R-3m", "property": "relaxed structure and formation energy", "method": {"name": "r²SCAN+rVV10", "program": "our DFT code"}, "notes": ["A learned potential took the relaxation's first steps, and DFT finished it. No distortion of lower symmetry was looked for, except any that an order of spins or orbitals brings, so the crystal may be unstable against one.", "The values with spin–orbit coupling rest on a further run, with no atom moved. All the others leave it out. In our tests on six compounds, our DFT code and VASP differed by 0.01 eV per atom on average in the coupling's effect on the formation energy.", "The hull is built from a list of measured and predicted phases of these elements, in the same method. Most of those were relaxed by a learned potential and then loosely by DFT, which in a few left the potential's cell as it was.", "A label such as Na1 counts that element's sites, in the structure's order.", "The formation energy is relative to bcc Na, hcp Tb (taken without spin, though weak 5d moments would lower that metal by about 20 meV per atom in r²SCAN with 4f frozen), hcp Y (ferromagnetic in r²SCAN+rVV10, unlike the real metal; the moments lower that metal by about 40 meV per Y atom) and trigonal Te.", "Our list of phases has no other structure of this formula, so none was compared.", "Tb is calculated as trivalent, with its 4f electrons held in the core, so their moment and levels are left out. Its PAW file is pslibrary's, regenerated with an added f projector that was set by agreement with VASP.", "Holding 4f in the core leaves false steps in formation energy from one lanthanide to the next. The energy above the hull mostly cancels these steps. A frozen 4f shell overstates the lanthanides' contraction. In our r²SCAN tests against measured cells, insulators' volumes were typically 2% too large with Pr or Nd and 1 to 2% too small with Dy to Tm, against 0.5% too large with Y, La or Lu.", "The gap in r²SCAN+rVV10 is typically 20 to 30% too narrow, by our tests.", "With spin–orbit coupling a gap in r²SCAN+rVV10 is usually too narrow, so it needn't be nearer the real one than the gap without.", "Its values with spin–orbit coupling are our DFT code's without it, plus the changes that VASP finds in r²SCAN, since our DFT code can't add it with our PAW files that hold 4f electrons in the core."], "caution": "Some of these results are doubtful; see the notes after them.", "structure": {"cell": {"a": 8.796, "c": 22.287}, "sites": [["Na", "3a", 0, 0, 0], ["Na", "9e", 0.5, 0, 0], ["Tb", "3b", 0, 0, 0.5], ["Y", "9d", 0.5, 0, 0.5], ["Te", "6c", 0, 0, 0.2453], ["Te", "18h", 0.1665, 0.8335, 0.088]], "relaxed_in": "r²SCAN+rVV10", "before_relaxation": {"source": "a calculated one from the Alexandria database", "space_group": "R-3m", "cell": {"a": 8.862, "c": 22.717}, "sites": [["Na", "3a", 0, 0, 0], ["Na", "9e", 0.5, 0, 0], ["Tb", "3b", 0, 0, 0.5], ["Y", "9d", 0.5, 0, 0.5], ["Te", "6c", 0, 0, 0.2441], ["Te", "18h", 0.1664, 0.8336, 0.0891]]}}, "values": {"formation_energy_eV_per_atom": -1.577, "energy_above_hull_meV_per_atom": 0, "band_gap_eV": 1.46, "density_g_per_cm3": 5.13, "volume_Å3_per_atom": 31.11, "magnetic_order_without_4f_moments": "none", "formation_energy_with_spin_orbit_eV_per_atom": -1.564, "band_gap_with_spin_orbit_eV": 1.16, "dimensions_of_bonding": 3, "is_polar": false, "nearest_neighbours_Å": {"Y–Te": 3.08, "Tb–Te": 3.09, "Na–Te": 3.21}, "neighbours": {"Na1": "6 Te at 3.21 Å [NaTe₆ octahedron, angles 86 to 94°]", "Na2": "6 Te at 3.21 Å [NaTe₆ octahedron, angles 87 to 93°]", "Tb": "6 Te at 3.09 Å [TbTe₆ octahedron]", "Y": "6 Te at 3.08 Å [YTe₆ octahedron]", "Te1": "3 Y at 3.08 Å and 3 Na at 3.21 Å", "Te2": "2 Y at 3.08 Å, 1 Tb at 3.09 Å and 3 Na at 3.21 Å"}, "lowest_mixture_of_other_formulas": [{"formula": "NaYTe2", "space_group": "R-3m", "share_of_atoms": 0.75, "formation_energy_eV_per_atom": -1.577, "structure_is_by_analogy": true}, {"formula": "NaTbTe2", "space_group": "R-3m", "share_of_atoms": 0.25, "formation_energy_eV_per_atom": -1.575, "structure_is_by_analogy": true}], "energy_above_that_mixture_meV_per_atom": 0}, "notes_on_the_results": {"notes": ["Through its 6 Te, Na1 shares edges with 6 Na and 6 Y, and corners with 6 Tb. Through its 6 Te, Na2 shares edges with 6 Na, 2 Tb and 4 Y, and corners with 6 Y. Through its 6 Te, Tb shares edges with 6 Na and 6 Y, and corners with 6 Na. Through its 6 Te, Y shares edges with 6 Na, 2 Tb and 4 Y, and corners with 6 Na.", "No moments survive from a start with parallel spins.", "Whether the band gap is direct is left open, since the calculated cell is nearly 4 copies of a smaller one, whose bands it folds together.", "In VASP's r²SCAN, the gap with spin–orbit coupling is 1.19 eV, against 1.49 eV without it. Its band edges weren't searched for again with spin–orbit coupling, so its gap with that may be too wide."], "on_the_method": {"known_error": "On compounds with a large volume per atom in our tests, it missed measured formation enthalpies by 0.06 eV per atom and volumes by 1.7% on average. Its competing phases and elements may have used any of our builds. Put on one zero, their energies agreed within 0.13 meV per atom in nine of ten, but about one magnetic run in fifty ended in another state."}}, "run_times": {"relaxation_and_ground_state": ["The learned potential PET-OMat, first guess at the structure, which DFT may not use (16 atoms): 8 s on 4 vCPUs (AMD EPYC).", "Our DFT code, r²SCAN+rVV10 single point (16 atoms, 25 k-points, spin-polarised): 33 s on 4 vCPUs (Intel Xeon).", "Our DFT code, r²SCAN+rVV10 single point (16 atoms, 108 k-points): 10 s on 16 vCPUs (Intel Xeon).", "Our DFT code, r²SCAN+rVV10 relaxation (16 atoms, 25 k-points, 5 steps): 12 s on 16 vCPUs (Intel Xeon).", "Our DFT code, r²SCAN+rVV10 single point with band energies (16 atoms, 25 k-points, bands at 35 k-points): 10 s on 16 vCPUs (Intel Xeon).", "Our DFT code, r²SCAN+rVV10 single point with band energies (16 atoms, 25 k-points, bands at 3 k-points): 20 s on 4 vCPUs (Intel Xeon)."]}}